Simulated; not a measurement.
{"formula": "Ca4PtCu3", "space_group": "Pmm2", "property": "relaxed structure and formation energy", "method": {"name": "r²SCAN", "program": "our DFT code", "known_error": "On alloys and other crystals with few anions or none in our tests, it missed measured formation enthalpies by 0.05 eV per atom and volumes by 1.5% on average. Its competing phases and elements may have used any of our builds. Put on one zero, their energies agreed within 0.13 meV per atom in nine of ten, but about one magnetic run in fifty ended in another state."}, "notes": ["A learned potential took the relaxation's first steps, and DFT finished it. No distortion of lower symmetry was looked for, except any that an order of spins or orbitals brings, so the crystal may be unstable against one.", "The values with spin–orbit coupling rest on a further run, with no atom moved. All the others leave it out. In our tests on six compounds, our DFT code and VASP differed by 0.01 eV per atom on average in the coupling's effect on the formation energy.", "The hull is built from a list of measured and predicted phases of these elements, in the same method. Most of those were relaxed by a learned potential and then loosely by DFT, which in a few left the potential's cell as it was.", "In our tests the cohesive energies of 22 transition metals missed by 0.4 eV per atom on average, and a compound carries its elements' errors in proportion.", "The states at the Fermi level are averaged over about 0.1 eV.", "A label such as Ca1 counts that element's sites, in the structure's order.", "The formation energy is relative to fcc Ca, fcc Pt and fcc Cu.", "Our list of phases has no other structure of this formula, so none was compared."], "values": {"formation_energy_eV_per_atom": -0.362, "energy_above_hull_meV_per_atom": 23, "cohesive_energy_eV_per_atom": 3.57, "band_gap_eV": 0.0, "states_at_fermi_level_per_eV_per_atom": 0.39, "unenhanced_sommerfeld_coefficient_mJ_per_K2_per_mol_of_atoms": 0.91, "density_g_per_cm3": 4.84, "volume_Å3_per_atom": 23.4, "magnetic_order": "none", "formation_energy_with_spin_orbit_eV_per_atom": -0.349, "band_gap_with_spin_orbit_eV": 0.0, "states_at_fermi_level_with_spin_orbit_per_eV_per_atom": 0.39, "dimensions_of_bonding": 3, "is_polar": true, "nearest_neighbours_Å": {"Cu–Cu": 2.43, "Pt–Cu": 2.54, "Ca–Cu": 2.96, "Ca–Pt": 2.99}, "neighbours": {"Ca1": "6 Cu (2 at 3.00 and 4 at 3.12 Å), 1 Pt at 3.03 Å and 6 Ca (4 at 3.71 and 2 at 3.76 Å)", "Ca2": "7 Cu (2 at 2.96, 4 at 3.10 and 1 at 3.14 Å) and 6 Ca (2 at 3.76 and 4 at 3.80 Å)", "Ca3": "2 Pt at 2.99 Å, 5 Cu (4 at 3.06 and 1 at 3.31 Å) and 6 Ca (2 at 3.63 and 4 at 3.80 Å)", "Ca4": "3 Cu (2 at 3.01 and 1 at 3.23 Å), 4 Pt at 3.06 Å and 6 Ca (2 at 3.63 and 4 at 3.71 Å)", "Pt": "2 Cu at 2.54 Å (113° apart) and 7 Ca (2 at 2.99, 1 at 3.03 and 4 at 3.06 Å)", "Cu1": "2 Pt at 2.54 Å (113° apart) and 7 Ca (2 at 3.01, 4 at 3.06 and 1 at 3.14 Å)", "Cu2 and Cu3": "2 Cu at 2.43 Å (121° apart) and 7 Ca at 2.96 to 3.31 Å"}, "lowest_mixture_of_other_formulas": [{"formula": "Ca5Pt2", "space_group": "C2/c", "share_of_atoms": 0.438, "formation_energy_eV_per_atom": -0.738, "structure_is_from": "the Materials Project"}, {"formula": "CaCu5", "space_group": "P6/mmm", "share_of_atoms": 0.281, "formation_energy_eV_per_atom": -0.115, "structure_is_from": "the Materials Project"}, {"formula": "CaCu", "space_group": "P2_1/m", "share_of_atoms": 0.281, "formation_energy_eV_per_atom": -0.108, "structure_is_from": "the Materials Project"}], "energy_above_that_mixture_meV_per_atom": 23}, "structure": {"cell": {"a": 4.134, "b": 4.241, "c": 10.674}, "sites": [["Ca", "1a", 0, 0, 0], ["Ca", "1b", 0, 0.5, 0.2907], ["Ca", "1c", 0.5, 0, 0.5139], ["Ca", "1d", 0.5, 0.5, 0.7899], ["Pt", "1a", 0, 0, 0.7165], ["Cu", "1b", 0, 0.5, 0.5847], ["Cu", "1c", 0.5, 0, 0.2037], ["Cu", "1d", 0.5, 0.5, 0.0922]], "relaxed_in": "r²SCAN", "before_relaxation": {"source": "a calculated one from the Alexandria database", "space_group": "Pmm2", "cell": {"a": 4.132, "b": 4.293, "c": 10.743}, "sites": [["Ca", "1a", 0, 0, 0], ["Ca", "1b", 0, 0.5, 0.291], ["Ca", "1c", 0.5, 0, 0.5142], ["Ca", "1d", 0.5, 0.5, 0.7891], ["Pt", "1a", 0, 0, 0.7181], ["Cu", "1b", 0, 0.5, 0.5825], ["Cu", "1c", 0.5, 0, 0.2072], ["Cu", "1d", 0.5, 0.5, 0.0898]]}}, "notes_on_the_results": {"notes": ["The relaxed crystal is itself among the listed phases, one from Alexandria.", "No lower state came from starting with parallel spins."]}, "run_times": {"relaxation_and_ground_state": ["The learned potential PET-MAD, first guess at the structure, which DFT may not use (8 atoms): 11 s on 4 vCPUs (Intel Xeon).", "Our DFT code, r²SCAN single point, 5 runs (8 atoms): from 15 s (196 k-points, light settings) to 33 s (486 k-points) on 4 vCPUs, summing to 1.9 min.", "Our DFT code, r²SCAN relaxation (8 atoms, 196 k-points, 4 steps): 9 s on 16 vCPUs (AMD EPYC).", "Our DFT code, r²SCAN relaxation (8 atoms, 486 k-points, 4 steps): 62 s on 4 vCPUs (Intel Xeon 6975P-C).", "Our DFT code, r²SCAN single point with band energies (8 atoms, 240 k-points, bands at 240 k-points): 3 s on one H100 GPU.", "Our DFT code, r²SCAN single point with density of states (8 atoms, 147 k-points, 1,176-point k-mesh for the density of states): 16 s on 4 vCPUs (AMD EPYC 9R45).", "Our DFT code, r²SCAN+SOC single point with density of states (8 atoms, 147 k-points, 1,176-point k-mesh for the density of states): 43 s on 16 vCPUs (Intel Xeon).", "Together these used 27 vCPU-minutes and 3 s of an H100."]}}